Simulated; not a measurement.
{"formula": "CaZn2Si2", "space_group": "I4/mmm", "property": "electron–phonon coupling and superconductivity", "method": {"name": "An attempt at harmonic phonons and their coupling to the electrons by linear response in r²SCAN, without spin–orbit coupling", "program": "dft", "known_error": "In our tests, several metals that have been made had an imaginary phonon in PBEsol, and of the 48 that didn't, three had one in r²SCAN."}, "structure": {"cell": {"a": 4.204, "c": 10.121}, "sites": [["Ca", "2a", 0, 0, 0], ["Zn", "4d", 0, 0.5, 0.25], ["Si", "4e", 0, 0, 0.3844]], "relaxed_in": "r²SCAN", "starting_structure": "a calculated one from the Materials Project"}, "values": {"electron_phonon_coupling_lambda": null, "superconducting_temperature_K": null}, "ground_state": {"method": "r²SCAN", "program": "dft", "energy_above_hull_meV_per_atom": 10, "magnetic_order": "none"}, "notes_on_the_results": {"notes": ["No value is given. In r²SCAN it has an imaginary harmonic phonon, of 4.3i meV at Γ. The crystal may distort, or be held by its atoms' own motion, or the functional may be wrong. A mode this small can also come from too few k-points. Over the two modes of that frequency, Si has 57% of the atoms' mean square displacement and Zn 43%. That displacement is 100% in the plane of a and b. Of the mean square motion between Si and its nearest neighbours (Zn and Si), nearly all is across the bonds."]}, "run_times": {"this_property": ["r²SCAN single point, 2 runs (5 atoms): 4 s (128 k-points) and 9 s (972 k-points) on 4 vCPUs (AMD EPYC).", "r²SCAN relaxation (5 atoms, 512 k-points, 3 steps): 8 s on 4 vCPUs (AMD EPYC).", "r²SCAN DFPT electron–phonon coupling with its ground state, Boltzmann resistivity and Eliashberg equations, stopped early after an imaginary phonon (5 atoms, 432 k-points, 16-point q-mesh): 71 s on 16 vCPUs (AMD EPYC).", "Together these used 20 vCPU-minutes."]}}